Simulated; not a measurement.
{"formula": "Mg2Ir5AlSi2", "space_group": "P4/mbm", "property": "electric field gradients and quadrupole couplings", "method": {"name": "r²SCAN", "program": "dft", "known_error": "These runs use's own PAW data, which differ from the ground state's."}, "notes": ["The gradients are for atoms at rest. Vzz is the tensor's principal value of largest size. A coupling is the size of eQVzz/h, for the isotope's tabulated quadrupole moment Q (Stone, IAEA, INDC(NDS)-0833, 2021). A site's number counts its element's sites in the structure's order.", "Spin–orbit coupling is left out, which can move the gradients at and beside Ir. In our tests it moved some heavy elements' by next to nothing, and Bi's in Bi₂Se₃ by over half."], "caution": "Some of these results are doubtful; see the notes after them.", "structure": {"cell": {"a": 9.529, "c": 3.239}, "sites": [["Mg", "4g", 0.1716, 0.6716, 0], ["Ir", "2c", 0, 0.5, 0.5], ["Ir", "8j", 0.072, 0.2029, 0.5], ["Al", "2a", 0, 0, 0], ["Si", "4g", 0.3703, 0.8703, 0]], "relaxed_in": "r²SCAN", "starting_structure": "a calculated one from the Alexandria database"}, "values": {"sites": {"Mg": {"Vzz_1e21_V_per_m2": 0.96, "asymmetry": 0.62, "isotope": "25Mg", "quadrupole_coupling_size_MHz": 4.63, "highest_NQR_line_MHz": 1.31}, "Ir1": {"Vzz_1e21_V_per_m2": 12.6, "asymmetry": 0.63, "Vzz_axis": "along c", "isotope": "191Ir", "quadrupole_coupling_size_MHz": 248, "highest_NQR_line_MHz": 132}, "Ir2": {"Vzz_1e21_V_per_m2": 18.0, "asymmetry": 0.34, "Vzz_axis": "along c", "isotope": "191Ir", "quadrupole_coupling_size_MHz": 356, "highest_NQR_line_MHz": 181}, "Al": {"Vzz_1e21_V_per_m2": 0.74, "asymmetry": 0.0, "isotope": "27Al", "quadrupole_coupling_size_MHz": 2.61, "highest_NQR_line_MHz": 0.783}, "Si": {"Vzz_1e21_V_per_m2": -1.86, "asymmetry": 0.57}}}, "ground_state": {"method": "r²SCAN", "program": "dft", "energy_above_hull_meV_per_atom": 80, "magnetic_order": "none"}, "notes_on_the_results": {"notes": ["At Ir1, a coarser mesh of k-points changes the gradient by 6%.", "By Löwdin's projections in the DFT code, Ir1's d orbitals hold 8.33 electrons, and dxy + dx²−y² − (dxz + dyz)/2 − dz² is +0.01, with z along the axis of Vzz; Ir2's d orbitals hold 8.28 electrons, and dxy + dx²−y² − (dxz + dyz)/2 − dz² is +0.06, with z along the axis of Vzz. These counts move charge from anions to cations, so they compare only between sites with like neighbours, and to about 0.03 electron. A positive imbalance makes Vzz more positive, but uneven p orbitals, which aren't counted, often outweigh it.", "The gradient at Ir1 and Ir2 is less sure than the known error says.", "At Mg, Al and Si, a coarser mesh of k-points may change the gradient by up to a quarter, or by 0.04 × 10²¹ V/m² where it is small."]}, "run_times": {"this_property": ["r²SCAN single point with electric field gradients (20 atoms, 640 k-points): 2.3 min on 4 vCPUs (Intel Xeon).", "r²SCAN single point with electric field gradients on a coarser k-mesh as a check (20 atoms, 288 k-points): 43 s on 4 vCPUs (Intel Xeon).", "r²SCAN single point (20 atoms, 288 k-points): 10 s on 16 vCPUs (AMD EPYC).", "Together these used 15 vCPU-minutes."]}}